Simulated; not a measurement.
{"formula": "LaScSi", "space_group": "I4/mmm", "property": "surface energy and work function", "of": {"face": "(1 0 1)", "terminations": ["La, with Sc at 0.74 Å beneath it as cut", "Si, with Sc at 0.49 Å beneath it as cut"]}, "method": {"name": "r²SCAN on a slab", "program": "dft", "known_error": "In our r²SCAN tests on four faces of Fe and Ni, work functions were 0.25 to 1.0 eV too low, and Fe's mean surface energy matched measurement; other magnets' are untested."}, "notes": ["The slab was started in the crystal's magnetic order, and no other was tried at the face.", "The surface stress is rough: in our test on one face of a metal, it went from 0.8 to 1.9 N/m with the mesh and the thickness.", "The slab's two sides differ, so its energy and stress are their means, and any pair of numbers is in the order of the terminations.", "The slab is bare and stoichiometric. A learned potential (PET-OMat) chose its cut and starting positions, from which r²SCAN relaxed it, with its middle held. A reconstruction may have been missed, and no other thickness was tried.", "The remaining notes are on the crystal's structure and ground state.", "r²SCAN can give a metal moments that are too large, or that the real one lacks, and can choose the wrong order."], "structure": {"cell": {"a": 4.352, "c": 16.28}, "sites": [["La", "4e", 0, 0, 0.177], ["Sc", "4c", 0, 0.5, 0], ["Si", "4e", 0, 0, 0.3826]], "relaxed_in": "r²SCAN", "starting_structure": "a calculated one from the Materials Project", "slab": {"atoms": 18, "thickness_A": 12.6, "surface_cell": {"a": 4.35, "b": 8.7, "gamma": 104.5}}}, "values": {"mean_surface_energy_J_per_m2": 1.32, "work_function_eV": [2.93, 4.15], "mean_tensile_surface_stress_averaged_over_directions_N_per_m": 1.2, "outer_atoms_move_out_from_slab_middle_A": [{"La": -0.16}, {"Si": -0.14}]}, "ground_state": {"method": "r²SCAN", "program": "dft", "energy_above_hull_meV_per_atom": 0, "magnetic_order": "ferromagnetic"}, "notes_on_the_results": {"notes": ["The cut breaks 13.6 La–Si (3.23 to 3.35 Å), 5.5 La–La (3.89 Å), 5.5 La–Sc (3.61 Å), 5.5 Sc–Sc (3.08 Å) and 5.5 Sc–Si (2.90 Å) bonds per nm², for the two new faces together.", "Another cut of this face gives 1.28 J/m².", "Another cut of this face gives 1.28 J/m², as the mean of its two sides."]}, "run_times": {"this_property": ["The learned potential PET-OMat, first guess at the structure, which DFT may not use (6 atoms): 8 s on 4 vCPUs (Intel Xeon).", "The learned potential PET-OMat, screening and relaxations of candidate slabs, 3 runs (at most 96 atoms): from 24 s (1 face) to 79 s (12 faces) on 16 vCPUs, summing to 2.3 min.", "r²SCAN relaxation in a fixed cell, 6 runs (spin-polarised, cell with vacuum): from 18 s (12 atoms, 81 k-points, 4 steps) to 6.4 min (24 atoms, 36 k-points, 5 steps) on 16 vCPUs (AMD EPYC), summing to 22 min.", "r²SCAN single point, 11 runs (spin-polarised): from 22 s (12 atoms, 169 k-points, cell with vacuum) to 7.3 min (24 atoms, 78 k-points, cell with vacuum) on 16 vCPUs (AMD EPYC), summing to 30 min.", "Together these used 15 vCPU-hours.", "These runs were for 6 cuts of its faces together."]}}